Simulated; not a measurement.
{"formula": "CaIrO3", "space_group": "Pnma", "property": "relaxed structure and formation energy", "method": {"name": "r²SCAN", "program": "Our DFT code, and our DFT code for spin–orbit coupling, in r²SCAN's locally collinear form", "known_error": "On oxides and halides in our tests, it missed measured formation enthalpies by 0.07 eV per atom and volumes by 1% on average. Its competing phases and elements may have used any of our builds. Put on one zero, their energies agreed within 0.13 meV per atom in nine of ten, but about one magnetic run in fifty ended in another state."}, "notes": ["A learned potential took the relaxation's first steps, and DFT finished it. No distortion of lower symmetry was looked for, except any that an order of spins or orbitals brings, so the crystal may be unstable against one.", "The values with spin–orbit coupling rest on a further run, with no atom moved and the spins started along c. All the others leave it out. In our tests on six compounds, our DFT code and VASP differed by 0.01 eV per atom on average in the coupling's effect on the formation energy.", "The hull is built from a list of measured and predicted phases of these elements, in the same method. Most of those were relaxed by a learned potential and then loosely by DFT, which in a few left the potential's cell as it was.", "In our tests the cohesive energies of 22 transition metals missed by 0.4 eV per atom on average, and a compound carries its elements' errors in proportion.", "The states at the Fermi level are averaged over about 0.1 eV.", "A label such as O1 counts that element's sites, in the structure's order.", "The formation energy is relative to fcc Ca, fcc Ir and O₂ molecules.", "A real form can lie above another if it is made at high pressure or temperature. DFT can also misrank two forms, as r²SCAN puts rutile above anatase, and hcp Co above bcc.", "Without a U, r²SCAN can turn an insulating oxide or halide with moments into a metal.", "r²SCAN can give a metal moments that are too large, or that the real one lacks, and can choose the wrong order."], "caution": "Some of these results are doubtful; see the notes after them.", "structure": {"cell": {"a": 5.632, "b": 7.657, "c": 5.296}, "sites": [["Ca", "4c", 0.0653, 0.25, 0.4798], ["Ir", "4a", 0, 0, 0], ["O", "4c", 0.4593, 0.25, 0.6082], ["O", "8d", 0.1965, 0.5532, 0.69]], "relaxed_in": "r²SCAN", "before_relaxation": {"source": "a calculated one from the Materials Project", "space_group": "Pnma", "cell": {"a": 5.645, "b": 7.646, "c": 5.298}, "sites": [["Ca", "4c", 0.065, 0.25, 0.4806], ["Ir", "4a", 0, 0, 0], ["O", "4c", 0.4581, 0.25, 0.6072], ["O", "8d", 0.1954, 0.5527, 0.6899]]}}, "values": {"formation_energy_eV_per_atom": -1.861, "energy_above_hull_meV_per_atom": 39, "cohesive_energy_eV_per_atom": 5.41, "band_gap_eV": 0.0, "states_at_fermi_level_per_eV_per_atom": 0.32, "unenhanced_sommerfeld_coefficient_mJ_per_K2_per_mol_of_atoms": 0.76, "density_g_per_cm3": 8.15, "volume_Å3_per_atom": 11.42, "magnetic_order": "ferromagnetic", "kind_of_order_is_decided_in_this_method": true, "net_moment_μB_per_formula_unit": 0.99, "formation_energy_with_spin_orbit_eV_per_atom": -1.891, "band_gap_with_spin_orbit_eV": 0.0, "dimensions_of_bonding": 3, "is_polar": false, "nearest_neighbours_Å": {"Ir–O": 2.01, "Ca–O": 2.26}, "neighbours": {"Ca": "8 O at 2.26 to 2.68 Å [1 more O at 3.17 Å]", "Ir": "6 O (2 at 2.01 and 4 at 2.02 Å) [IrO₆ octahedron]", "O1": "2 Ir at 2.01 Å (144° apart) and 2 Ca at 2.26 and 2.32 Å", "O2": "2 Ir at 2.02 Å (146° apart) and 3 Ca (1 at 2.29, 1 at 2.54 and 1 at 2.68 Å)"}, "shortest_distances_of_other_pairs_Å": {"Ca–Ir": 3.11, "Ca–Ca": 3.72, "Ir–Ir": 3.83}, "lowest_mixture_of_other_formulas": [{"formula": "Ca5Ir3O12", "space_group": "P-62m", "share_of_atoms": 0.8, "formation_energy_eV_per_atom": -2.159, "structure_is_from": "OQMD"}, {"formula": "IrO2", "space_group": "P4_2/mnm", "share_of_atoms": 0.18, "formation_energy_eV_per_atom": -0.949, "structure_is_from": "the Materials Project"}, {"formula": "Ir", "share_of_atoms": 0.02}], "energy_above_that_mixture_meV_per_atom": 37}, "measured": ["Measurements find no magnetic order (a Pauli paramagnet; quoted by Shirako et al., arXiv:1104.1461, 2011).", "The measured bulk modulus is 198 GPa, fitted with a pressure derivative of 1.2, by diamond-anvil compression to 8 GPa, on a single crystal (Ballaran et al., American Mineralogist, 2007).", "Measured on CaIrO3 (post-perovskite, Cmcm): band gap 0.34 eV (resistivity).", "Measured on CaIrO3 (Cmcm): saturation moment per atom 0.008 μB (polycrystal, 5 K, SQUID magnetometry).", "Measured on CaIrO3 (Cmcm): volume 11.34 Å³/atom (298 K, diffraction).", "Measured on CaIrO3 (Cmcm): volume 11.30 Å³/atom (100 K, diffraction).", "Measured on CaIrO3 (Cmcm): volume 11.34 Å³/atom (diffraction)."], "notes_on_the_results": {"notes": ["Through its 8 O, Ca shares faces with 2 Ir, edges with 4 Ca and 4 Ir, and corners with 6 Ca and 2 Ir. Through its 6 O, Ir shares faces with 2 Ca, edges with 4 Ca, and corners with 2 Ca and 6 Ir (Ir–O–Ir 144 to 146°).", "The crystal lies 39 meV per atom above another structure of this formula, a measured one (COD 9010357) in space group Cmcm. That structure has a formation energy of −1.900 eV per atom and 11.3 Å³ per atom, and is listed with 10 atoms in its primitive cell. On its own mesh of k-points, that structure's gap is zero in r²SCAN (a full calculation may find another magnetic order, and a gap that differs by about 1 eV).", "The relaxed crystal is itself among the listed phases, one from the Materials Project, and the Materials Project or the COD lists a sample in its space group.", "Its states at the Fermi level have no value with spin–orbit coupling, since the ground state and the further runs with it and without it don't all have the same net moment, which may or may not be the coupling's doing.", "The moments vanish in a run with spin–orbit coupling, so the magnetic order that is given may exist only without it.", "The run with the coupling was started afresh, and also from larger moments. The starts ended within 0.1 meV per atom of each other, and the first is given.", "With spin–orbit coupling, Ir's spin density can point many ways within each atom, and r²SCAN has no unique form for that. The run with it takes the locally collinear form, which follows the spin's direction at each point. The gap and Ir's spin can depend strongly on that choice, and on the code. The projected form, which is our DFT code's default and takes only the spin along one axis, tends to give narrower gaps, and the multicollinear form wider ones. None is known to be the most accurate. We haven't tested this form's energies or densities of states against another code."]}, "run_times": {"relaxation_and_ground_state": ["Our DFT code, r²SCAN single point, 21 runs: from 9 s (20 atoms, 36 k-points, spin-polarised) to 3.3 min (40 atoms, 72 k-points, spin-polarised, light settings) on 4 vCPUs, summing to 28 min.", "Our DFT code, r²SCAN single point, 5 runs (spin-polarised): from 9 s (20 atoms, 120 k-points, light settings) to 2.4 min (40 atoms, 256 k-points) on 16 vCPUs, summing to 4.1 min.", "Our DFT code, r²SCAN single point, 4 runs (spin-polarised): from 3 s (40 atoms, 72 k-points, light settings) to 7 s (40 atoms, 256 k-points) on one H100 GPU, summing to 19 s.", "Our DFT code, r²SCAN relaxation (20 atoms, 180 k-points, spin-polarised, 6 steps): 42 s on 4 vCPUs (AMD EPYC 9R45).", "Our DFT code, r²SCAN relaxation, 3 runs (spin-polarised): from 24 s (20 atoms, 180 k-points, 6 steps) to 1.7 min (40 atoms, 96 k-points, 7 steps) on 16 vCPUs (AMD EPYC), summing to 3.6 min.", "Our DFT code, r²SCAN relaxation (40 atoms, 100 k-points, spin-polarised, 5 steps): 6 s on one H100 GPU.", "Our DFT code, r²SCAN single point with band energies (20 atoms, 512 k-points, bands at 180 k-points, spin-polarised): 41 s on 16 vCPUs (AMD EPYC).", "Our DFT code, r²SCAN single point with band energies (20 atoms, 512 k-points, bands at 14 k-points, spin-polarised): 3.3 min on 4 vCPUs (Intel Xeon Platinum 8259CL).", "Our DFT code, r²SCAN single point (20 atoms, 96 k-points, with the density of states on a finer mesh, spin-polarised): 4.5 min on 4 vCPUs (Intel Xeon).", "Our DFT code, r²SCAN+SOC single point, 2 runs (20 atoms, 96 k-points, with the density of states on a finer mesh): 31 to 49 min each on 4 vCPUs (Intel Xeon).", "Together these used 10 vCPU-hours and 25 s of an H100."]}}